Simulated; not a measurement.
{"formula": "Li2TlVSe4", "space_group": "I-42m", "property": "effective masses", "method": {"name": "r²SCAN+rVV10 without spin–orbit coupling or phonons, as the bare bands' conductivity masses, averaged over each edge's carriers at 300 K", "program": "The DFT code and BoltzTraP2 26.3.1"}, "notes": ["A carrier's mass is the harmonic mean over directions.", "The distance to the next band is the least at one k-point, among the states within 0.1 eV of the edge.", "Spin–orbit coupling on its heavy atoms can change the masses markedly.", "Coordinates of k are in the reciprocal axes of the conventional cell.", "The remaining notes are on the crystal's structure and ground state.", "Without spin–orbit coupling, a narrow gap in r²SCAN+rVV10 of a compound of Sb, Te, Hg or Tl can be too wide as well as too narrow."], "caution": "Some of these results are doubtful; see the notes after them.", "values": {"electron_mass_mₑ": 1.7, "electron_masses_by_direction_mₑ": {"in the ab plane": 2.5, "along c": 0.98}, "electron_density_of_states_mass_mₑ": 1.9, "effective_density_of_conduction_states_at_300_K_per_cm3": 6.4e+19, "conduction_bottom_at": "zone-boundary point k = (0, 0, 1)", "distance_to_the_next_conduction_band_eV": 0.31, "hole_mass_mₑ": 0.52, "hole_masses_by_direction_mₑ": {"in the ab plane": 0.45, "along c": 0.73}, "hole_density_of_states_mass_mₑ": 2.1, "effective_density_of_valence_states_at_300_K_per_cm3": 7.8e+19, "valence_top_at": "zone-boundary point k = (0.5, 0, 0.5)", "distance_to_the_next_valence_band_eV": 0.51}, "structure": {"cell": {"a": 6.881, "c": 8.407}, "sites": [["Li", "4d", 0, 0.5, 0.25], ["Tl", "2a", 0, 0, 0], ["V", "2b", 0, 0, 0.5], ["Se", "8i", 0.1905, 0.1905, 0.3425]], "relaxed_in": "r²SCAN+rVV10", "starting_structure": "a calculated one from the Alexandria database"}, "ground_state": {"method": "r²SCAN+rVV10", "program": "dft", "energy_above_hull_meV_per_atom": 62, "magnetic_order": "none"}, "notes_on_the_results": {"notes": ["HSE06 puts the conduction bottom at zone-boundary point k = (0.5, 0, 0.5), so the electrons' masses may differ from these.", "The gap of these bands, 0.84 eV, is well under HSE06's with spin–orbit coupling, 1.42, so their edges may be other states than the real ones, or have other shapes."], "on_the_method": {"known_error": "These bands' gap is far from HSE06's, which our tests don't cover, and a light band's mass can then be off by a factor of two or more."}}, "run_times": {"this_property": ["r²SCAN+rVV10 single point with band energies (8 atoms, 5×5×5 k-mesh, bands at 40 k-points): 19 s on 4 vCPUs (Intel Xeon).", "r²SCAN+rVV10 single point with band energies, 5 runs (8 atoms, 5×5×5 k-mesh): from 11 s (bands at 262 k-points) to 24 s (bands at 255 k-points) on 16 vCPUs (Intel Xeon), summing to 87 s.", "BoltzTraP2, band interpolation and Boltzmann transport (8 atoms, 5 bands, 724 irreducible k-points): 28 s on 4 vCPUs (AMD EPYC).", "Together these used 26 vCPU-minutes."]}}